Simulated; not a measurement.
{"formula": "Ba2ScTaO6", "space_group": "Fm-3m", "property": "point defect", "of": {"defect": "Zr on Sc's site"}, "method": {"name": "HSE06 supercell at one k-point, with the atoms held where r²SCAN left them after a search in PBEsol, and corrected for its size", "program": "VASP 6.6.1, with our DFT code for the band gap and the permittivities, and pydefect 0.10.1 for the correction"}, "notes": ["Charges from +1 to −1 were calculated, in a supercell of 60 atoms whose images lie 10.1 Å apart. There, at one mean-value k-point, away from Γ, VASP relaxed nine defect structures with PBEsol, and then, with r²SCAN, the best at each charge that the defect held. A relaxation stops, often at its first step in the second functional, once it is predicted to gain under 4 meV more in the first or 8 meV in the second, and that gain is counted. One that runs out of steps may have up to 50 meV left. The size correction (after Kumagai and Oba) uses a static permittivity of 38.", "Only the nearest neighbours are listed, so longer bonds may be left out.", "A shallow level's depth isn't the hybrid's own, since the model takes its mass and permittivity from the study in r²SCAN. In such a compound of Ta, HSE06's gap may be too wide as well as too narrow, and the levels' depths err with it.", "The remaining notes are on the crystal's structure and ground state.", "In a wide-gap oxide of Ti, V, Nb, Ta, Mo or W, the gap in r²SCAN is typically 0 to 15% below the measured edge of absorption, by our tests."], "caution": "Some of these results are doubtful; see the notes after them.", "values": {"host_band_gap_eV": 4.66, "stable_charges": [1, 0], "further_charges_may_be_stable": true, "transition_levels": [{"charges": "+1/0", "above_valence_band_eV": 4.66, "below_conduction_band_eV": 0.0, "kind": "shallow donor"}]}, "structure": {"cell": {"a": 8.237}, "sites": [["Ba", "8c", 0.25, 0.25, 0.25], ["Sc", "4a", 0, 0, 0], ["Ta", "4b", 0.5, 0.5, 0.5], ["O", "24e", 0.2574, 0, 0]], "relaxed_in": "r²SCAN", "starting_structure": "a calculated one from the Materials Project"}, "ground_state": {"method": "r²SCAN", "program": "our DFT code", "energy_above_hull_meV_per_atom": 0, "magnetic_order": "none"}, "notes_on_the_results": {"notes": ["VASP then ran HSE06 on two of the defect's structures and on the perfect cell, with the atoms held. Those are the states that were stable in r²SCAN or might become so, with any other spin that lay lowest in PBEsol but that neither of the two could hold, and the hybrid hasn't tested any other charge. The valence-band top is the perfect cell's highest level, moved by r²SCAN's step from its k-point to the true top, and the gap of 4.7 eV is HSE06's by our DFT code. These values leave out spin–orbit coupling, which narrows the ground state's gap by 0.07 eV.", "As the Fermi level rises through the gap, the defect's charge goes from +1 to 0. (+1/0) is shallow: no deeper state of its electron was found, and a hydrogen-like model with a calculated band mass of 0.84 free-electron masses binds it by under 0.01 eV. No negative state was found to be stable in the gap.", "Counting from the valence-band top, the study from r²SCAN's energies, in the same gap, has (+1/0) shallow, under 0.01 eV from the conduction-band bottom by a hydrogen-like model.", "At a charge of +1, it has 6 O at 2.10 Å, where Sc had 6 O at 2.12 Å.", "In HSE06 some of the charge is in a band at a charge of 0, so that state is left out.", "Where Zr has a partly filled d or f shell, its levels are less sure, since its structures and spins come from semilocal functionals, and a hybrid too can misplace such a shell. At a charge of −1 the extra electrons spread widely from each of the search's usual starting structures that settled in PBEsol, whose conduction band lies too low. So three distorted starting structures were relaxed again at a k-point where that band lies 0.13 eV higher. None gave a settled structure with those electrons localised in the gap. A DX centre isn't ruled out.", "These further numbers aren't settled. A state at a charge of 0 isn't counted, since some of the charge is in a band. If it is counted, then by HSE06's own states, at +1 and 0, (+1/0) lies 0.09 eV inside the conduction band. The energy of so spread an electron depends on the cell. At its one k-point, the perfect crystal's lowest empty level lies 0.36 eV above the conduction-band bottom, and the electron gains up to 0.16 eV by exchange with itself."], "on_the_method": {"known_error": "Twenty donors' levels were 0.13 eV from measured ones on average, but the eight deeper than 0.1 eV were 0.3 off and the worst 1.2."}}, "run_times": {"this_property": ["Our DFT code, HSE06 single point (10 atoms, 4×4×4 k-mesh): 11 s on 16 vCPUs (AMD EPYC).", "Our DFT code, r²SCAN single point with band energies (10 atoms, 5×5×5 k-mesh, bands at 4 k-points): 7 s on 4 vCPUs (AMD EPYC).", "Our DFT code, r²SCAN DFPT Γ-point phonons, permittivity and Born charges with their ground state (10 atoms, 4×4×4 k-mesh, further k-points of its own for the field's response): 33 s on 4 vCPUs (AMD EPYC).", "pydefect, finite-size charge corrections, 11 runs: 2 to 4 s each on 4 vCPUs, summing to 33 s.", "Its runs, timed or not, include those on the perfect crystal, and the semilocal search for the defect's structures."]}}